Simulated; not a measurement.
{"formula": "C6H4HgN4S2", "space_group": "C2/c", "property": "spin–orbit splittings at the band edges", "method": {"name": "r²SCAN with spin–orbit coupling", "program": "dft", "known_error": "In our tests on 11 semiconductors with no atom heavier than tellurium, r²SCAN's split-off energies were typically 5% under the measured ones (in Carrier and Wei, arXiv:cond-mat/0403409), while its gaps are usually too narrow, and its spin splittings have had only one test against measurement (Sakano et al., arXiv:1205.3005)."}, "notes": ["The bands, and so the gap, were made self-consistent with spin–orbit coupling, with no atom moved.", "The crystal has an inversion, which with time reversal keeps every level twofold, so no band's spins are split.", "Coordinates of k are in the reciprocal axes of the conventional cell.", "The remaining notes are on the crystal's structure and ground state.", "The gap in r²SCAN+rVV10 is typically 20 to 30% too narrow, by our tests."], "structure": {"cell": {"a": 11.881, "b": 7.935, "c": 10.91, "beta": 118.9}, "sites": [["Hg", "4e", 0, 0.1043, 0.25], ["C", "8f", 0.0575, 0.4922, 0.8694], ["C", "8f", 0.0588, 0.317, 0.8691], ["C", "8f", 0.1588, 0.0435, 0.6078], ["N", "4e", 0, 0.4215, 0.25], ["N", "4e", 0, 0.7701, 0.25], ["N", "8f", 0.1266, 0.1354, 0.5125], ["H", "8f", 0.1039, 0.4358, 0.4658], ["H", "8f", 0.1073, 0.2469, 0.9663], ["S", "8f", 0.2101, 0.0844, 0.2429]], "relaxed_in": "r²SCAN+rVV10", "starting_structure": "a measured one from the Crystallography Open Database"}, "values": {"r²SCAN_gap_without_the_coupling_eV": 2.53, "r²SCAN_gap_with_the_coupling_eV": 2.5, "valence_top_at": "near k = (0.53, 0, −0.28)", "conduction_bottom_at": "near k = (0.38, 0, −0.17)", "valence_spin_splitting_meV": 0, "valence_spin_splitting_coefficient_α_eV_Å": 0, "conduction_spin_splitting_meV": 0, "conduction_spin_splitting_coefficient_α_eV_Å": 0}, "ground_state": {"method": "r²SCAN+rVV10", "program": "dft", "energy_above_hull_meV_per_atom": 305, "magnetic_order": "none"}, "notes_on_the_results": {"notes": ["Without the coupling, neither edge is a threefold level that lies clear of the other bands, so no split-off energy is given."]}, "run_times": {"this_property": ["r²SCAN single point (34 atoms, 30 k-points): 18 s on 4 vCPUs (AMD EPYC).", "r²SCAN single point (34 atoms, 96 k-points): 13 s on 16 vCPUs (AMD EPYC).", "r²SCAN single point with band energies, 3 runs (34 atoms, 30 k-points): from 10 s (bands at 32 k-points) to 18 s (bands at 74 k-points) on 16 vCPUs (AMD EPYC), summing to 38 s.", "r²SCAN+SOC single point with band energies (34 atoms, 30 k-points, with a search for the band edges over many further k-points): 32 s on 16 vCPUs (AMD EPYC).", "Together these used 23 vCPU-minutes."]}}